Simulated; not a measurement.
{"material": "amorphous SiO₂/largely crystalline HfO₂ with an oxide layer of Pr, at 10.9×10¹⁴ cations/cm²", "family": "thinner and thicker dipole layers between amorphous silica and largely crystalline hafnia", "design": {"dopant": "Pr", "codopant": null, "share": 50, "cations": 12}, "added_cations_1e14_per_cm2": {"Pr": 10.88}, "method": "Learned potentials made this structure. NEP89 quenched the two films, and PET-MAD relaxed them, and then, with every mass set to 25 u, melted the middle of the stack at 5000 K, held it at 3200 K for 4.5 ps, cooled it to 1400 K in 9 ps and then to 100 K, and relaxed it. r²SCAN in our DFT code at 500 eV (PAW, Γ point, dipole correction) then relaxed it for up to 12 steps, towards 0.12 eV/Å. Atoms tagged 0 stayed where the potentials put them, and those tagged 2 moved as one body. The undoped stacks' and crystalline oxides' values were calculated beforehand in our DFT code, with the same PAW files. A threshold shift is the vacuum step of a blank, which is the same stack with a layer of HfO₂, less this stack's. The learned potential is poor for open 4f shells, so it melted La in place of Pr, and only the DFT relaxation tells the two apart. There Pr is trivalent, with its 4f electrons held in the core, so their levels are left out of the gap. The blank's layer has as many cations as this one. What HSE06 adds to the blank is taken from a blank with eight. No cell was tested for whether bonds still join the silica to the hafnia.", "check_against_measurements": "At this dose the method failed its check. With La, Al and Y, mean shifts from the blank were 0.37 V off, where predicting no shift gives 0.29, though the three came out in the measured order. From the stack with no layer, which wasn't the check's zero, they were 0.20 V off. The measured values were interpolated or scaled from other doses, and the other elements and quantities are unchecked at this one. No measured shift was compared for Pr.", "limits": "There is no silicon channel, gate metal or fixed charge, and the layer was put at the interface by hand. The potentials have no explicit long-range electrostatics. PET-MAD's energies favour large dipoles more than r²SCAN's do, so it probably exaggerates differences between layers. The slab's free faces can set its gap. The melt's height is fixed by an assumed volume for each oxide, which the added thickness mostly repeats.", "note": "This is one small glass. Its step scatters from glass to glass by 0.6 to 1.2 V, depending on the layer, so only the mean of many is a prediction. A state's shares are as our DFT code divides it among the atoms, and another division would give other shares.", "caution": "Some of these results are doubtful; see the notes after them.", "zero_of_the_shifts": "The blank only adds HfO₂ to HfO₂, which should shift nothing, yet its vacuum step lies 0.41 ± 0.05 V from that of the stack with no layer, for an unknown cause. So the zero of these shifts is unsure by about that much, and those from the blank were mostly more negative than the measured ones.", "threshold_shift_of_all_cells_V": {"mean": -0.858, "standard_error": 0.08, "cells": 127, "mean_from_the_stack_with_no_layer": -0.445}, "r2SCAN": {"vacuum_step_hafnia_less_silica_eV": -0.743, "slab_gap_eV": 4.173, "highest_filled_state_shares": {"O": 0.96, "Si": 0.0, "Hf": 0.04, "Pr": 0.0}, "lowest_empty_state_shares": {"O": 0.44, "Si": 0.0, "Hf": 0.38, "Pr": 0.18}, "threshold_shift_V": -1.052, "largest_force_left_eV_per_angstrom": 0.093, "dopants": {"Pr": {"effective_coordination_number": 6.08, "oxygen_bond_angstrom": 2.462, "share_of_its_oxygens_on_Si": 0.36, "share_of_its_oxygens_on_Hf": 0.57}}, "Si_O_Si_bridges": 41, "oxygens_on_one_Si": 14, "O_O_bonds": 0}, "structure_from_the_learned_potentials": {"cell_angstrom": [10.5, 10.5, 31.0], "elements": "O O O O O O O O O O Si O O Si O Si O Si Si Si O O Si O Si Si O O O O O O O O O Si Si Si Si O O O O Si Si Si Si O O O O O O Si O Si Si Si O Si Si O O O Si O O O O O O O O O Hf O O Hf O O O O Hf Hf O Hf Hf O O O O O O O Hf Hf Hf O O O Hf O O O O Hf O O O O O Hf Hf O O O O Hf O O O Hf Hf O O Hf Hf O O O Hf O Hf O O Hf Hf O Hf O Hf O O O Pr Pr O Pr Pr Pr Pr Pr Pr O O O O O O Pr O O Pr O O O O O O Pr O Pr O O", "tags": "111111010110011001101100110001111110100000001100101011010100010101000000212212122222111121121111122112211112221212222211212122112222211111212211111111111111111111111111111111", "positions_angstrom": [[8.783, 7.046, 10.617], [3.971, 5.889, 10.444], [0.982, 10.457, 13.3], [1.55, 0.478, 9.76], [9.734, 4.581, 10.968], [1.819, 8.195, 15.376], [4.453, 9.65, 6.766], [8.869, 0.48, 13.328], [8.537, 1.467, 6.317], [7.885, 6.451, 12.91], [3.235, 5.565, 11.868], [7.376, 3.233, 5.004], [0.946, 4.693, 7.006], [4.164, 2.633, 12.287], [5.812, 0.004, 10.535], [6.876, 3.673, 8.927], [5.668, 2.308, 6.529], [5.868, 9.23, 11.526], [1.874, 2.01, 10.209], [7.638, 4.477, 6.045], [7.463, 4.754, 9.968], [6.97, 2.124, 9.447], [7.037, 1.801, 5.789], [3.736, 7.984, 8.824], [1.344, 7.968, 16.916], [0.051, 10.332, 9.515], [4.227, 7.091, 6.418], [0.634, 2.072, 6.597], [2.06, 8.692, 6.899], [9.906, 10.212, 10.984], [1.698, 5.053, 11.536], [3.962, 4.272, 12.558], [0.838, 6.374, 16.907], [0.792, 2.491, 11.33], [0.119, 3.94, 13.372], [10.15, 5.696, 7.029], [8.477, 7.693, 12.067], [1.544, 3.213, 7.335], [5.978, 0.838, 9.176], [6.539, 0.26, 5.412], [0.088, 8.867, 8.731], [5.784, 6.479, 8.394], [7.687, 3.846, 7.543], [4.573, 2.698, 7.655], [7.654, 6.096, 14.505], [4.773, 7.006, 9.589], [0.469, 8.68, 7.149], [9.09, 5.178, 5.904], [5.528, 7.889, 10.701], [5.279, 3.87, 8.569], [6.854, 4.67, 14.592], [10.352, 9.984, 6.374], [3.329, 2.224, 10.913], [10.059, 10.1, 12.642], [9.738, 0.863, 8.504], [0.492, 4.007, 11.813], [5.798, 6.813, 6.787], [8.895, 5.556, 9.991], [4.536, 1.378, 8.611], [9.944, 0.983, 6.903], [3.575, 8.362, 7.236], [7.401, 8.915, 12.034], [6.461, 5.6, 5.958], [5.124, 9.552, 12.911], [6.073, 9.755, 6.628], [3.036, 6.714, 12.959], [9.519, 5.755, 8.523], [6.605, 8.215, 6.476], [3.15, 3.108, 6.994], [6.627, 10.364, 8.044], [1.504, 2.949, 8.923], [10.481, 7.232, 6.632], [4.694, 1.293, 24.179], [6.404, 5.391, 22.326], [1.192, 8.014, 25.568], [1.189, 9.268, 23.985], [0.814, 3.084, 17.626], [6.44, 5.43, 24.468], [9.486, 7.925, 19.803], [1.194, 6.543, 24.181], [6.44, 4.055, 25.938], [8.188, 9.27, 23.986], [9.941, 5.431, 24.468], [4.693, 2.762, 25.57], [0.191, 8.945, 17.444], [1.475, 0.332, 21.101], [10.375, 2.634, 19.344], [1.402, 2.414, 20.944], [8.191, 6.546, 24.178], [8.257, 5.074, 20.104], [1.399, 8.734, 21.15], [1.194, 4.017, 23.988], [8.345, 0.064, 16.87], [4.392, 8.031, 21.4], [5.876, 9.411, 20.813], [1.158, 4.279, 21.736], [4.555, 5.899, 21.386], [2.943, 1.615, 25.996], [2.941, 4.056, 25.947], [4.486, 3.744, 20.818], [9.12, 9.574, 18.54], [9.936, 1.616, 25.996], [2.943, 6.866, 25.996], [6.383, 0.277, 22.341], [9.334, 2.749, 21.264], [7.769, 1.897, 16.655], [3.108, 0.726, 22.263], [6.441, 9.306, 25.944], [8.192, 1.298, 24.17], [4.691, 6.545, 24.177], [2.774, 5.292, 22.333], [9.939, 0.18, 24.469], [7.661, 6.916, 19.574], [6.44, 6.864, 25.995], [9.941, 6.866, 25.994], [4.697, 9.269, 23.983], [4.688, 4.018, 23.987], [2.941, 0.18, 24.468], [9.961, 5.342, 22.344], [5.707, 6.184, 19.719], [1.19, 1.293, 24.185], [4.811, 1.974, 21.789], [4.693, 8.014, 25.568], [6.767, 1.61, 14.892], [2.942, 9.307, 25.937], [8.191, 2.764, 25.564], [8.228, 1.049, 21.595], [6.846, 2.676, 21.673], [8.191, 4.022, 23.982], [6.446, 1.613, 25.993], [8.19, 8.015, 25.569], [9.94, 4.058, 25.94], [6.444, 0.178, 24.468], [3.056, 6.262, 19.924], [7.359, 5.722, 17.736], [2.978, 8.292, 19.905], [8.091, 4.301, 21.89], [7.246, 8.042, 21.216], [1.191, 2.766, 25.572], [9.93, 0.071, 22.266], [2.942, 5.428, 24.473], [9.936, 9.307, 25.941], [2.336, 4.303, 15.425], [2.567, 10.362, 19.529], [1.082, 2.337, 15.205], [5.476, 7.352, 17.186], [2.76, 0.977, 16.059], [4.192, 0.422, 17.827], [1.183, 6.116, 14.33], [7.889, 2.747, 13.247], [9.355, 4.949, 17.115], [3.134, 9.967, 14.268], [4.723, 3.572, 15.265], [5.831, 2.332, 17.274], [0.62, 4.582, 19.837], [7.481, 8.358, 18.164], [2.69, 7.934, 17.848], [7.744, 10.448, 20.048], [9.736, 8.424, 12.831], [6.15, 3.941, 18.965], [4.577, 4.919, 17.226], [8.525, 2.87, 18.373], [2.389, 4.956, 18.06], [5.049, 9.498, 16.005], [6.826, 7.333, 15.162], [9.118, 2.938, 15.62], [5.765, 2.482, 12.329], [4.879, 8.962, 19.059], [9.176, 5.998, 15.083], [9.845, 8.093, 22.042], [5.083, 0.954, 20.181], [6.958, 9.705, 14.64], [10.313, 0.615, 19.548], [3.49, 1.96, 13.613]]}, "structure_after_r2SCAN": {"cell_angstrom": [10.5, 10.5, 31.0], "elements": "O O O O O O O O O O Si O O Si O Si O Si Si Si O O Si O Si Si O O O O O O O O O Si Si Si Si O O O O Si Si Si Si O O O O O O Si O Si Si Si O Si Si O O O Si O O O O O O O O O Hf O O Hf O O O O Hf Hf O Hf Hf O O O O O O O Hf Hf Hf O O O Hf O O O O Hf O O O O O Hf Hf O O O O Hf O O O Hf Hf O O Hf Hf O O O Hf O Hf O O Hf Hf O Hf O Hf O O O Pr Pr O Pr Pr Pr Pr Pr Pr O O O O O O Pr O O Pr O O O O O O Pr O Pr O O", "tags": "111111010110011001101100110001111110100000001100101011010100010101000000212212122222111121121111122112211112221212222211212122112222211111212211111111111111111111111111111111", "positions_angstrom": [[8.808, 7.079, 10.567], [3.908, 5.831, 10.367], [0.848, 10.54, 13.318], [1.548, 0.432, 9.725], [9.682, 4.54, 10.899], [1.684, 8.161, 15.117], [4.453, 9.65, 6.766], [8.738, 0.472, 13.257], [8.537, 1.467, 6.317], [7.726, 6.43, 12.724], [3.186, 5.5, 11.796], [7.376, 3.233, 5.004], [0.946, 4.693, 7.006], [4.163, 2.601, 12.146], [5.768, -0.038, 10.491], [6.876, 3.673, 8.927], [5.668, 2.308, 6.529], [5.8, 9.194, 11.475], [1.842, 1.967, 10.166], [7.638, 4.477, 6.045], [7.423, 4.794, 9.944], [6.988, 2.116, 9.423], [7.037, 1.801, 5.789], [3.736, 7.984, 8.824], [1.168, 7.907, 16.632], [0.035, 10.32, 9.511], [4.227, 7.091, 6.418], [0.634, 2.072, 6.597], [2.06, 8.692, 6.899], [9.88, 10.198, 10.97], [1.654, 4.95, 11.473], [3.94, 4.227, 12.489], [0.612, 6.328, 16.594], [0.723, 2.409, 11.263], [0.003, 3.858, 13.264], [10.15, 5.696, 7.029], [8.405, 7.699, 12.006], [1.544, 3.213, 7.335], [5.978, 0.838, 9.176], [6.539, 0.26, 5.412], [0.088, 8.867, 8.731], [5.784, 6.479, 8.394], [7.687, 3.846, 7.543], [4.573, 2.698, 7.655], [7.471, 6.033, 14.308], [4.74, 6.965, 9.574], [0.469, 8.68, 7.149], [9.09, 5.178, 5.904], [5.493, 7.821, 10.702], [5.279, 3.87, 8.569], [6.67, 4.608, 14.374], [10.352, 9.984, 6.374], [3.298, 2.22, 10.805], [9.962, 10.109, 12.631], [9.738, 0.863, 8.504], [0.427, 3.928, 11.722], [5.798, 6.813, 6.787], [8.863, 5.573, 9.972], [4.536, 1.378, 8.611], [9.944, 0.983, 6.903], [3.575, 8.362, 7.236], [7.338, 8.929, 11.989], [6.461, 5.6, 5.958], [5.018, 9.521, 12.828], [6.073, 9.755, 6.628], [2.943, 6.663, 12.854], [9.519, 5.755, 8.523], [6.605, 8.215, 6.476], [3.15, 3.108, 6.994], [6.627, 10.364, 8.044], [1.504, 2.949, 8.923], [10.481, 7.232, 6.632], [4.559, 1.205, 23.838], [6.282, 5.305, 21.997], [1.057, 7.926, 25.228], [1.054, 9.18, 23.644], [0.615, 3.06, 17.314], [6.306, 5.341, 24.127], [9.343, 7.844, 19.478], [1.059, 6.454, 23.84], [6.305, 3.966, 25.597], [8.053, 9.182, 23.645], [9.806, 5.343, 24.127], [4.559, 2.674, 25.229], [0.04, 8.911, 17.155], [1.324, 0.235, 20.76], [10.235, 2.57, 19.05], [1.27, 2.329, 20.606], [8.056, 6.457, 23.837], [8.112, 4.978, 19.771], [1.243, 8.65, 20.836], [1.06, 3.928, 23.648], [8.153, -0.021, 16.586], [4.24, 7.951, 21.121], [5.723, 9.308, 20.524], [1.02, 4.19, 21.409], [4.418, 5.82, 21.09], [2.808, 1.527, 25.655], [2.806, 3.968, 25.606], [4.356, 3.665, 20.499], [8.957, 9.492, 18.257], [9.802, 1.528, 25.655], [2.809, 6.778, 25.655], [6.256, 0.208, 22.014], [9.234, 2.673, 20.99], [7.585, 1.816, 16.452], [2.968, 0.649, 21.925], [6.306, 9.218, 25.603], [8.057, 1.21, 23.829], [4.557, 6.456, 23.836], [2.632, 5.201, 22.015], [9.804, 0.092, 24.128], [7.532, 6.838, 19.262], [6.305, 6.775, 25.654], [9.807, 6.778, 25.653], [4.563, 9.181, 23.642], [4.554, 3.929, 23.646], [2.806, 0.092, 24.127], [9.825, 5.297, 22.004], [5.573, 6.16, 19.436], [1.056, 1.204, 23.844], [4.677, 1.888, 21.465], [4.558, 7.926, 25.227], [6.552, 1.574, 14.713], [2.807, 9.219, 25.596], [8.057, 2.676, 25.224], [8.09, 0.978, 21.263], [6.717, 2.604, 21.268], [8.057, 3.934, 23.642], [6.311, 1.525, 25.652], [8.056, 7.926, 25.228], [9.805, 3.969, 25.599], [6.309, 0.089, 24.127], [2.928, 6.17, 19.646], [7.2, 5.661, 17.45], [2.827, 8.192, 19.619], [7.964, 4.217, 21.556], [7.142, 7.985, 20.928], [1.057, 2.678, 25.232], [9.776, -0.026, 21.929], [2.808, 5.34, 24.132], [9.802, 9.219, 25.6], [2.202, 4.277, 15.212], [2.422, 10.263, 19.211], [0.941, 2.291, 15.013], [5.298, 7.24, 16.963], [2.704, 1.034, 15.874], [4.113, 0.352, 17.603], [1.049, 6.042, 14.137], [7.797, 2.719, 13.152], [9.198, 4.828, 16.83], [3.062, 9.955, 14.158], [4.585, 3.433, 15.106], [5.647, 2.242, 17.08], [0.485, 4.515, 19.519], [7.316, 8.287, 17.88], [2.498, 7.752, 17.58], [7.597, 10.378, 19.722], [9.642, 8.425, 12.816], [6.015, 3.901, 18.706], [4.419, 4.863, 17.026], [8.354, 2.79, 18.133], [2.197, 4.97, 17.743], [4.861, 9.437, 15.815], [6.664, 7.277, 14.969], [8.938, 2.846, 15.403], [5.75, 2.464, 12.076], [4.72, 8.848, 18.78], [9.009, 5.894, 14.83], [9.659, 8.02, 21.743], [4.946, 0.849, 19.88], [6.834, 9.649, 14.508], [10.168, 0.55, 19.227], [3.492, 1.881, 13.441]]}, "notes_on_the_results": {"known_limit": "Where our DFT code holds a lanthanide's 4f shell in the core, it uses pslibrary's PAW files with an added f projector. That projector was set by agreement with VASP, so a repeat in VASP isn't wholly independent. "}, "run_times": ["melt and quench of 2 cells with the learned potential PET-MAD, 64 runs (174 atoms): 2,315 to 6,805 s each on 4 vCPUs (AMD EPYC, Intel Xeon).", "r²SCAN relaxation in our DFT code, 128 runs (174 atoms): 188 to 1,014 s each on 16 vCPUs (AMD EPYC, Intel Xeon).", "HSE06 single point in our DFT code, 4 runs (174 atoms): 614 to 946 s each on 16 vCPUs (AMD EPYC, Intel Xeon)."]}